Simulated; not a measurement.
{"formula": "Y5RuAu4", "space_group": "P4/mmm", "property": "orbital make-up of the electronic states", "method": {"name": "r²SCAN, with Löwdin's projections of the states", "program": "our DFT code", "known_error": "In our tests on 61 crystals, our DFT code and VASP agreed within 0.05 eV on a centre and 1 point on a share nine times in ten, but another choice of orbitals often changes a share by 10 to 60% of itself, and typically moves a centre by 0.1 eV, or by 0.3 for an early metal's d and 0.7 for a metal's p."}, "notes": ["Our DFT code projects the states on free atoms' orbitals, made orthogonal by Löwdin's method, and our own script averages over energy, so counts and shares are approximate.", "A shell's centre is the mean energy of the middle 80% of its filled states, over all its element's atoms, and its marks are the means around their 10% and 90% points. Its count includes its share of the bonds, so a formally empty shell has one too.", "Energies are from the Fermi level, and states are counted down to −12 eV, or −17 for Y 4d. A shell may have gaps between its marks, so its centre is a mean and needn't be a level. Weight in a distant band can pull a mark far out, and the centre too.", "Densities of states are of both spins, and are converged to about 5%, except beside narrow peaks and in dips. Those at the Fermi level are averaged over about 0.1 eV, so beside a steep edge they take in its tail.", "The rest of the states lies in shells that aren't named, such as most elements' outer s, or in no orbital, as between the atoms. Most metals' empty p shells aren't projected on, so their neighbours' counts and shares take in part of that weight.", "The d shell of Y is wide enough to take in part of the neighbours' states, so its weight in the filled states and at the Fermi level can be too high.", "These states are calculated without spin–orbit coupling, which would split Au 5d."], "structure": {"cell": {"a": 3.523, "c": 17.98}, "sites": [["Y", "1a", 0, 0, 0], ["Y", "2g", 0, 0, 0.2041], ["Y", "2g", 0, 0, 0.4088], ["Ru", "1d", 0.5, 0.5, 0.5], ["Au", "2h", 0.5, 0.5, 0.1008], ["Au", "2h", 0.5, 0.5, 0.3055]], "relaxed_in": "r²SCAN", "starting_structure": "a calculated one from the Alexandria database"}, "values": {"filled_shells": {"Y 4d": {"electrons_per_atom": 2.1, "centre_eV": -2.48, "lower_mark_eV": -5.6, "upper_mark_eV": -0.3}, "Ru 4d": {"electrons_per_atom": 7.5, "centre_eV": -1.74, "lower_mark_eV": -2.7, "upper_mark_eV": -1.0}, "Au 5d": {"electrons_per_atom": 9.6, "centre_eV": -5.08, "lower_mark_eV": -5.7, "upper_mark_eV": -4.2}}, "states_at_the_fermi_level_per_eV_per_atom": 0.57, "mean_states_per_eV_per_atom_in_ranges_from_the_fermi_level": {"−1.5 to 0 eV": 0.64, "−0.3 to 0 eV": 0.59, "0 to 0.3 eV": 0.54, "0 to 1.5 eV": 0.75}, "shares_at_the_fermi_level_percent": {"Y 4d": 54, "Ru 4d": 8, "Au 5d": 6, "the rest": 32}, "states_at_the_fermi_level_per_eV_per_atom_of_its_element": {"Y 4d": 0.61, "Ru 4d": 0.46, "Au 5d": 0.084}}, "ground_state": {"method": "r²SCAN", "program": "our DFT code", "energy_above_hull_meV_per_atom": 33, "magnetic_order": "none"}, "notes_on_the_results": {"notes": ["Within 1.5 eV of the Fermi level the density of states, per eV and atom and averaged over about 0.1 eV, is highest (1.01) at +0.75 eV. Within 1.5 eV of the Fermi level it is lowest (0.50) at −0.70 eV."]}, "run_times": {"this_property": ["Our DFT code, r²SCAN single point with density of states (10 atoms, 300 k-points, 1,444-point k-mesh for the density of states): 21 s on 16 vCPUs (AMD EPYC)."]}}